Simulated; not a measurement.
{"formula": "SrCaMnTiO6", "space_group": "Pma2", "property": "phonon spectrum", "method": {"name": "harmonic phonons by finite displacements in r²SCAN+U", "program": "Our DFT code for the forces and phonopy 4.13 for the interpolation, with our own scripts for the force constants and sums", "known_error": "In our tests of r²SCAN, 11 of 136 crystals with a measured structure had an imaginary mode, and in 7 crystals whose lowest mode was at 20i to 73i cm⁻¹, VASP's lay within 9 cm⁻¹ of it."}, "notes": ["The force constants are from frozen waves at 8 distinct wavevectors, on a superlattice that is at least 10 Å across.", "The LO–TO splitting is from Born charges and ε∞ found by perturbation theory in our DFT code with PBEsol+U, on the crystal as relaxed in PBEsol+U, with a U of 3.9 eV on Mn, so the longitudinal modes and the highest frequency are less sure than the rest.", "The optical frequencies at Γ are without the shift of the longitudinal modes.", "The zone's boundary is listed only where a wave doubles the cell.", "The dispersion's lines are in the reciprocal axes of the conventional cell, and run from Γ up to the wave that doubles the primitive cell. A point with * is interpolated, which is least sure for the lowest branches, and can make a real mode imaginary. At ζ = 0 the longitudinal modes have their shift for that direction.", "A negative frequency is an imaginary one.", "Wavevectors q are in the reciprocal axes of the conventional cell.", "The remaining notes are on the crystal's structure and ground state.", "In our tests on oxides, the gap in r²SCAN with a U missed measured ones by 0.5 eV on average, and was about as often too wide as too narrow.", "r²SCAN+U can choose the wrong magnetic order, or give one to a crystal that really has none."], "caution": "Some of these results are doubtful; see the notes after them.", "structure": {"cell": {"a": 5.401, "b": 5.431, "c": 7.605}, "sites": [["Sr", "2c", 0.25, 0.2466, 0], ["Ca", "2c", 0.25, 0.2539, 0.488], ["Mn", "2c", 0.25, 0.7519, 0.2488], ["Ti", "2c", 0.25, 0.7517, 0.7399], ["O", "2a", 0, 0, 0.2218], ["O", "2a", 0, 0, 0.7679], ["O", "2b", 0, 0.5, 0.2851], ["O", "2b", 0, 0.5, 0.7106], ["O", "2c", 0.25, 0.704, 0.0021], ["O", "2c", 0.25, 0.8141, 0.4901]], "relaxed_in": "r²SCAN+U (U = 1.7 eV on Mn and 1.4 eV on Ti)", "starting_structure": "a calculated one from the Materials Project"}, "values": {"has_imaginary_modes": true, "most_imaginary_frequency_cm-1": -89, "most_imaginary_at": "Γ", "highest_frequency_cm-1": 868, "optical_frequencies_at_gamma_cm-1": [-89, 37, 65, 101, 129, 142, 148, 150, 165, 168, 168, 173, 176, 176, 178, 183, 197, 200, 202, 209, 223, 232, 241, 244, 261, 266, 282, 287, 309, 326, 332, 333, 334, 336, 366, 394, 407, 409, 433, 436, 454, 456, 479, 487, 488, 491, 501, 502, 537, 546, 559, 562, 565, 577, 730, 747, 861], "highest_longitudinal_frequency_at_gamma_cm-1": 862, "frequencies_at_zone_boundary_cm-1": {"q = (0, 0, 1/2)": [-87, -37, 83, 97, 102, 119, 132, 133, 134, 142, 150, 156, 157, 162, 169, 187, 188, 190, 196, 200, 204, 206, 217, 229, 238, 242, 267, 273, 277, 282, 287, 303, 324, 334, 353, 366, 373, 374, 391, 408, 438, 443, 448, 461, 467, 473, 482, 486, 491, 511, 519, 538, 546, 558, 564, 576, 713, 734, 800, 866], "q = (0, 1/2, 0)": [84, 87, 105, 107, 117, 119, 122, 131, 143, 144, 147, 148, 152, 170, 174, 185, 192, 200, 209, 214, 238, 251, 251, 256, 260, 262, 268, 276, 288, 314, 328, 332, 334, 343, 380, 384, 386, 386, 390, 396, 401, 406, 416, 418, 469, 473, 499, 504, 505, 522, 530, 537, 554, 561, 562, 569, 723, 743, 830, 844], "q = (1/2, 0, 1/2)": [88, 88, 104, 104, 126, 126, 132, 132, 141, 141, 162, 162, 175, 175, 192, 192, 210, 210, 229, 229, 252, 252, 272, 272, 283, 283, 312, 312, 321, 321, 328, 328, 342, 342, 346, 346, 377, 377, 397, 397, 408, 408, 422, 422, 468, 468, 477, 477, 518, 518, 528, 528, 568, 568, 571, 571, 736, 736, 845, 845], "q = (1/2, 0, 0)": [89, 89, 107, 107, 122, 122, 144, 144, 150, 150, 168, 168, 170, 170, 177, 177, 199, 199, 226, 226, 228, 228, 252, 252, 260, 260, 301, 301, 308, 308, 328, 328, 345, 345, 356, 356, 370, 370, 405, 405, 412, 412, 427, 427, 461, 461, 486, 486, 516, 516, 529, 529, 562, 562, 571, 571, 731, 731, 835, 835], "q = (0, 1/2, 1/2)": [89, 95, 98, 110, 116, 122, 127, 128, 133, 142, 144, 144, 160, 162, 181, 185, 217, 219, 222, 227, 235, 237, 243, 246, 283, 293, 307, 313, 319, 330, 332, 337, 343, 343, 361, 375, 380, 382, 390, 390, 391, 399, 407, 408, 482, 487, 494, 495, 500, 525, 529, 537, 553, 559, 571, 575, 728, 748, 841, 854], "q = (1/2, 1/2, 0)": [98, 98, 116, 116, 122, 122, 127, 127, 136, 136, 148, 148, 160, 160, 174, 174, 198, 198, 217, 217, 248, 248, 259, 259, 276, 276, 289, 289, 304, 304, 312, 312, 318, 318, 339, 339, 343, 343, 354, 354, 411, 411, 448, 448, 463, 463, 476, 476, 519, 519, 535, 535, 549, 549, 571, 571, 710, 710, 816, 816], "q = (1/2, 1/2, 1/2)": [110, 110, 118, 118, 122, 122, 134, 134, 145, 145, 153, 153, 162, 162, 185, 185, 215, 215, 225, 225, 239, 239, 265, 265, 280, 280, 290, 290, 304, 304, 311, 311, 328, 328, 338, 338, 374, 374, 393, 393, 403, 403, 419, 419, 451, 451, 492, 492, 520, 520, 533, 533, 546, 546, 578, 578, 719, 719, 825, 825]}, "dispersion_cm-1": {"(ζ, 0, 0)": {"ζ = 0": [-89, 0, 0, 0, 48, 65, 101, 129, 148, 151, 165, 168, 168, 172, 174, 176, 177, 178, 183, 197, 200, 209, 222, 223, 232, 244, 261, 266, 279, 287, 307, 326, 332, 333, 334, 336, 366, 394, 407, 409, 430, 433, 436, 454, 479, 486, 487, 488, 491, 501, 502, 537, 558, 562, 565, 577, 717, 730, 747, 861], "ζ = 1/4*": [44, 55, 64, 106, 108, 116, 120, 137, 140, 151, 152, 154, 166, 167, 176, 181, 186, 192, 203, 211, 225, 234, 247, 248, 250, 257, 270, 276, 297, 304, 314, 317, 323, 335, 336, 347, 379, 390, 393, 400, 428, 436, 440, 442, 454, 471, 481, 493, 504, 511, 512, 535, 561, 563, 564, 577, 721, 733, 777, 861], "ζ = 1/2": [89, 89, 107, 107, 122, 122, 144, 144, 150, 150, 168, 168, 170, 170, 177, 177, 199, 199, 226, 226, 228, 228, 252, 252, 260, 260, 301, 301, 308, 308, 328, 328, 345, 345, 356, 356, 370, 370, 405, 405, 412, 412, 427, 427, 461, 461, 486, 486, 516, 516, 529, 529, 562, 562, 571, 571, 731, 731, 835, 835]}, "(0, ζ, 0)": {"ζ = 0": [-89, 0, 0, 0, 37, 65, 101, 129, 141, 148, 151, 165, 168, 171, 173, 176, 177, 178, 188, 200, 202, 206, 223, 232, 238, 241, 261, 266, 282, 287, 309, 326, 327, 332, 334, 336, 363, 391, 407, 409, 433, 436, 454, 456, 467, 479, 488, 491, 496, 501, 516, 537, 546, 559, 565, 568, 718, 736, 747, 862], "ζ = 1/4*": [32, 44, 67, 100, 106, 113, 117, 123, 137, 144, 145, 156, 159, 166, 169, 181, 184, 187, 193, 196, 225, 233, 243, 245, 252, 262, 281, 282, 291, 302, 304, 317, 323, 326, 346, 359, 377, 386, 391, 403, 422, 430, 441, 458, 458, 470, 479, 486, 513, 517, 528, 536, 550, 561, 561, 570, 719, 739, 780, 863], "ζ = 1/2": [84, 87, 105, 107, 117, 119, 122, 131, 143, 144, 147, 148, 152, 170, 174, 185, 192, 200, 209, 214, 238, 251, 251, 256, 260, 262, 268, 276, 288, 314, 328, 332, 334, 343, 380, 384, 386, 386, 390, 396, 401, 406, 416, 418, 469, 473, 499, 504, 505, 522, 530, 537, 554, 561, 562, 569, 723, 743, 830, 844]}, "(0, 0, ζ)": {"ζ = 0": [-89, 0, 0, 0, 37, 65, 101, 129, 141, 149, 151, 165, 168, 173, 174, 176, 176, 180, 183, 197, 202, 209, 217, 223, 241, 244, 261, 266, 282, 286, 309, 326, 332, 333, 333, 334, 366, 394, 407, 409, 433, 436, 438, 454, 456, 479, 487, 488, 497, 502, 531, 537, 546, 559, 562, 577, 694, 730, 779, 861], "ζ = 1/4*": [-88, -25, 50, 66, 88, 92, 107, 136, 137, 148, 150, 154, 160, 165, 166, 183, 186, 190, 193, 201, 208, 211, 227, 236, 238, 242, 251, 267, 268, 279, 305, 306, 326, 334, 349, 360, 361, 390, 401, 409, 435, 439, 446, 455, 458, 476, 487, 491, 493, 503, 524, 537, 546, 559, 563, 576, 704, 732, 790, 864], "ζ = 1/2": [-87, -37, 83, 97, 102, 119, 132, 133, 134, 142, 150, 156, 157, 162, 169, 187, 188, 190, 196, 200, 204, 206, 217, 229, 238, 242, 267, 273, 277, 282, 287, 303, 324, 334, 353, 366, 373, 374, 391, 408, 438, 443, 448, 461, 467, 473, 482, 486, 491, 511, 519, 538, 546, 558, 564, 576, 713, 734, 800, 866]}}, "density_of_states": {"bin_width_cm-1": 50, "percent_of_modes": [0, 4, 13, 10, 11, 10, 10, 8, 6, 7, 8, 5, 0, 0, 3, 0, 2, 1], "percent_imaginary": 0.2}, "mean_frequency_cm-1": null, "zero_point_energy_meV_per_atom": null, "vibrational_entropy_J_per_K_mol_atoms": null, "isochoric_heat_capacity_J_per_K_mol_atoms": null}, "ground_state": {"method": "r²SCAN+U", "program": "our DFT code", "energy_above_hull_meV_per_atom": 30, "magnetic_order": "antiferromagnetic"}, "notes_on_the_results": {"notes": ["There are imaginary modes at 2 of the 8 wavevectors that were calculated. The lowest calculated mode is 89i cm⁻¹ at Γ. It has 84% of its kinetic energy on O. O moves furthest. So the crystal would distort at 0 K, unless zero-point motion prevents it. Heat can make such a structure stable, which harmonic phonons can't show.", "The sums over the modes don't count as values, since they need every mode to be real. With every imaginary mode, which is 0.2% of all, taken as a real one of the same size, the sums over the zone give a mean frequency of 338 cm⁻¹, a zero-point energy of 62.8 meV per atom, and at 298 K an entropy of 19.9 and a heat capacity of 19.6 J/(K·mol of atoms). The lowest gap in the spectrum runs from 582 to 694 cm⁻¹.", "The forces are those of its calculated antiferromagnetic order at 0 K.", "The remaining notes are on the crystal's structure and ground state.", "Another structure of this formula, one from the Materials Project in space group P2_1, lies 19 meV per atom below the crystal."]}, "run_times": {"this_property": ["Our DFT code, r²SCAN+U single point, 159 runs (spin-polarised): from 45 s (40 atoms, 64 k-points) to 6.2 min (80 atoms, 32 k-points) on 16 vCPUs, summing to 7.6 h.", "Our DFT code, PBEsol+U single point, 3 runs (40 atoms, spin-polarised): from 48 s (18 k-points) to 3.5 min (96 k-points) on 4 vCPUs (Intel Xeon), summing to 6.6 min.", "Our DFT code, PBEsol+U relaxation (40 atoms, 50 k-points, spin-polarised, 7 steps): 2.7 min on 4 vCPUs (AMD EPYC 9R45).", "Our DFT code, PBEsol+U single point with band energies (40 atoms, 100 k-points, bands at 90 k-points, spin-polarised): 7 s on one H100 GPU.", "Our DFT code, PBEsol+U single point with band energies (40 atoms, 100 k-points, bands at 4 k-points, spin-polarised): 4.9 min on 4 vCPUs (Intel Xeon Platinum 8488C).", "Our DFT code, PBEsol+U DFPT permittivity and Born charges with their ground state (40 atoms, 50 k-points, further k-points of its own for the field's response, spin-polarised): 11 min on 16 vCPUs (Intel Xeon).", "phonopy, phonon spectrum and thermal properties from given force constants (20 atoms): 4 s on 4 vCPUs (AMD EPYC).", "phonopy, phonon density of states from given force constants (20 atoms): 2 s on 4 vCPUs (AMD EPYC).", "phonopy, phonon dispersion from given force constants (20 atoms): 2 s on 4 vCPUs (AMD EPYC).", "Together these used 125 vCPU-hours and 7 s of an H100."]}}